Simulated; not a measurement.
{"formula": "Sc4SeS2", "space_group": "R-3m", "property": "surface energy and work function", "of": {"face": "(1 0 -1 1)", "terminations": ["Sc, with S at 0.92 Å and Sc at 1.85 Å beneath it as cut", "S, with Sc at 0.93 Å and Se at 1.83 Å beneath it as cut"]}, "method": {"name": "r²SCAN on a slab", "program": "dft", "known_error": "In our r²SCAN tests, work functions were 0.2 eV too low on average and up to 0.7 (37 faces of 16 crystals), and five elements' mean surface energies within 21% of measurement; compounds' are untested."}, "notes": ["The surface stress is rough: in our test on one face of a metal, it went from 0.8 to 1.9 N/m with the mesh and the thickness.", "The cut isn't flat, but goes round some atoms.", "The cut breaks 29.6 Sc–Sc (3.36 to 3.66 Å), 11.4 Sc–S (2.55 to 2.58 Å) and 4.6 Sc–Se (2.75 Å) bonds per nm², for the two new faces together.", "The slab's two sides differ, so its energy and stress are their means, and any pair of numbers is in the order of the terminations.", "The slab is bare and stoichiometric. A learned potential (PET-OMat) chose its cut and starting positions, from which r²SCAN relaxed it, with its middle held. A reconstruction may have been missed, and no other thickness was tried."], "values": {"mean_surface_energy_J_per_m2": 1.11, "work_function_eV": [2.76, 3.64], "mean_tensile_surface_stress_averaged_over_directions_N_per_m": 0.7, "outer_atoms_move_out_from_slab_middle_A": [{"Sc": -0.49}, {"S": -0.14}]}, "structure": {"cell": {"a": 3.664, "c": 35.756}, "sites": [["Sc", "6c", 0, 0, 0.1302], ["Sc", "6c", 0, 0, 0.2841], ["Se", "3a", 0, 0, 0], ["S", "6c", 0, 0, 0.4223]], "relaxed_in": "r²SCAN", "starting_structure": "a calculated one from the Alexandria database", "slab": {"atoms": 28, "thickness_A": 12.6, "surface_cell": {"a": 3.66, "b": 12.11, "gamma": 98.7}}}, "ground_state": {"method": "r²SCAN", "program": "dft", "energy_above_hull_meV_per_atom": 33, "magnetic_order": "none"}, "run_times": {"this_property": ["The learned potential PET-OMat, first guess at the structure, which DFT may not use (7 atoms): 9 s on 4 vCPUs (Intel Xeon).", "The learned potential PET-OMat, screening and relaxations of candidate slabs, 3 runs (at most 112 atoms): from 30 s (1 face) to 2.3 min (15 faces) on 16 vCPUs, summing to 3.6 min.", "r²SCAN relaxation in a fixed cell, 2 runs (cell with vacuum): 5 s (7 atoms, 100 k-points, 4 steps) and 28 s (28 atoms, 30 k-points, 5 steps) on 16 vCPUs (AMD EPYC).", "r²SCAN single point, 2 runs: 53 s (28 atoms, 60 k-points, cell with vacuum) and 64 s (7 atoms, 1,500 k-points) on 16 vCPUs (Intel Xeon).", "r²SCAN single point, 3 runs (7 atoms): from 11 s (225 k-points, cell with vacuum) to 77 s (1,575 k-points) on 4 vCPUs (AMD EPYC), summing to 2.1 min.", "r²SCAN single point, 3 runs: from 13 s (14 atoms, 135 k-points, cell with vacuum) to 94 s (28 atoms, 75 k-points, cell with vacuum) on 16 vCPUs (AMD EPYC), summing to 2.5 min.", "r²SCAN relaxation in a fixed cell, 2 runs (cell with vacuum): 22 s (14 atoms, 60 k-points, 4 steps) and 84 s (28 atoms, 30 k-points, 5 steps) on 16 vCPUs (AMD EPYC).", "Together these used 2.9 vCPU-hours.", "These runs were for 4 cuts of its faces together."]}}